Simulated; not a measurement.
{"formula": "RbIO2Cl2", "space_group": "Cmcm", "property": "relaxed structure and formation energy", "method": {"name": "r²SCAN+rVV10", "program": "dft"}, "notes": ["The values with spin–orbit coupling rest on a further run, with no atom moved. All the others leave it out.", "The hull is built from a list of measured and predicted phases of these elements, in the same method. Most of those were relaxed by a learned potential and then loosely by DFT, which in a few left the potential's cell as it was.", "The formation energy is relative to bcc Rb, solid I₂, Cl₂ molecules and O₂ molecules.", "Our list of phases has no other structure of this formula, so none was compared.", "The gap of a halide in r²SCAN+rVV10 is typically 25 to 35% too narrow, by our tests."], "structure": {"cell": {"a": 10.143, "b": 8.163, "c": 7.829}, "sites": [["Rb", "4a", 0, 0, 0], ["I", "4c", 0, 0.4703, 0.25], ["Cl", "8g", 0.2505, 1.0056, 0.25], ["O", "8f", 0, 0.3325, 0.073]], "relaxed_in": "r²SCAN+rVV10", "before_relaxation": {"source": "a calculated one from the Open Quantum Materials Database", "space_group": "Cmcm", "cell": {"a": 9.782, "b": 8.315, "c": 8.517}, "sites": [["Rb", "4a", 0, 0, 0], ["I", "4c", 0, 0.4495, 0.25], ["Cl", "8g", 0.24, 0.9657, 0.25], ["O", "8f", 0, 0.3202, 0.0814]]}}, "values": {"formation_energy_eV_per_atom": -0.915, "energy_above_hull_meV_per_atom": 70, "cohesive_energy_eV_per_atom": 2.68, "band_gap_eV": 3.75, "gap_is_direct": true, "least_direct_gap_eV": 3.75, "density_g_per_cm3": 3.23, "volume_Å3_per_atom": 27.01, "magnetic_order": "none", "formation_energy_with_spin_orbit_eV_per_atom": -0.906, "band_gap_with_spin_orbit_eV": 3.69, "least_direct_gap_with_spin_orbit_eV": 3.69, "dimensions_of_bonding": 3, "is_polar": false, "nearest_neighbours_Å": {"I–O": 1.79, "I–Cl": 2.55, "Rb–O": 2.77}, "neighbours": {"Rb": "2 O at 2.77 Å (180° apart) and 4 Cl at 3.21 Å [RbO₂Cl₄ octahedron, angles 75 to 105°]", "I": "2 O at 1.79 Å (102° apart) and 2 Cl at 2.55 Å", "Cl": "1 I at 2.55 Å and 2 Rb at 3.21 Å", "O": "1 I at 1.79 Å and 1 Rb at 2.77 Å"}, "shortest_distances_of_other_pairs_Å": {"Rb–Rb": 3.91}, "lowest_mixture_of_other_formulas": [{"formula": "RbICl4", "space_group": "C2/c", "share_of_atoms": 0.5, "formation_energy_eV_per_atom": -1.069, "structure_is_from": "Alexandria"}, {"formula": "RbIO3", "space_group": "R3m", "share_of_atoms": 0.417, "formation_energy_eV_per_atom": -1.068, "structure_is_from": "the Materials Project"}, {"formula": "O2", "space_group": "C2/m", "share_of_atoms": 0.083, "formation_energy_eV_per_atom": -0.068, "structure_is_from": "the Materials Project"}], "energy_above_that_mixture_meV_per_atom": 70}, "notes_on_the_results": {"notes": ["DFT reaches this structure both by itself and after a learned potential has taken the relaxation's first steps. No distortion of lower symmetry was looked for, except any that an order of spins or orbitals brings, so the crystal may be unstable against one.", "No moments survive from a start with parallel spins.", "The band gap is direct, at Γ."], "on_the_method": {"known_error": "On compounds with a large volume per atom in our tests, it missed measured formation enthalpies by 0.06 eV per atom and volumes by 1.7% on average. Its competing phases and elements may have used any of our builds. Put on one zero, their energies agreed within 0.13 meV per atom in nine of ten, but about one magnetic run in fifty ended in another state."}}, "run_times": {"relaxation_and_ground_state": ["The learned potential PET-MAD, first guess at the structure, which DFT may not use (12 atoms): 13 s on 4 vCPUs (AMD EPYC).", "r²SCAN+rVV10 single point, 4 runs (12 atoms): from 7 s (3×3×3 k-mesh) to 20 s (128 k-points) on 4 vCPUs (Intel Xeon), summing to 64 s.", "r²SCAN+rVV10 relaxation, 3 runs (12 atoms): from 14 s (3×3×3 k-mesh, 2 steps) to 22 s (32 k-points, 7 steps) on 4 vCPUs (Intel Xeon), summing to 53 s.", "r²SCAN+rVV10 single point with band energies (12 atoms, 32 k-points, bands at 58 k-points): 16 s on 16 vCPUs (Intel Xeon).", "r²SCAN+rVV10 single point with band energies (12 atoms, 32 k-points, bands at 27 k-points): 18 s on 4 vCPUs (Intel Xeon).", "r²SCAN+rVV10+SOC single point with band energies (12 atoms, 3×3×3 k-mesh, bands at 11 k-points): 7 s on 16 vCPUs (Intel Xeon).", "Together these used 16 vCPU-minutes."]}}